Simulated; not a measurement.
{"formula": "ZnAu2F8", "space_group": "P2_1/c", "property": "point defect", "of": {"defect": "Li on Zn's site"}, "method": {"name": "r²SCAN supercell at one k-point, searched from several starting structures in PBEsol, corrected for its size, and set against HSE06's band edges", "program": "VASP 6.6.1, with our DFT code for the band edges and the permittivity, and pydefect 0.10.1 for the correction", "known_error": "Twenty-four acceptors' levels were 0.26 eV from measured ones on average, and mostly too deep, and localised holes were up to 0.8 eV too deep; formation energies were 0.5 eV off for Schottky and Frenkel pairs, nearly all in halides, and a like calculation of neutral oxygen vacancies was 0.8 eV off."}, "notes": ["Charges from +1 to −1 were calculated, in a supercell of 88 atoms whose images lie 11.0 Å apart. There, at one mean-value k-point, away from Γ, VASP relaxed eight defect structures with PBEsol, and then, with r²SCAN, the best at each charge that the defect held. A relaxation stops, often at its first step in the second functional, once it is predicted to gain under 4 meV more in the first or 8 meV in the second, and that gain is counted. One that runs out of steps may have up to 50 meV left. The size correction (after Kumagai and Oba) uses a static permittivity of 4.1 to 6.7 by axis.", "The remaining notes are on the crystal's structure and ground state.", "In our tests on compounds of Rh, Ir, Pd, Pt or Au with oxygen or a halogen, the gap in r²SCAN was typically 30 to 50% narrower than HSE06's, which may itself be too wide."], "caution": "Some of these results are doubtful; see the notes after them.", "structure": {"cell": {"a": 5.517, "b": 5.509, "c": 10.777, "beta": 109.73}, "sites": [["Zn", "2a", 0, 0, 0], ["Au", "4e", 0.3673, 0.2057, 0.3367], ["F", "4e", 0.0674, 0.1004, 0.1914], ["F", "4e", 0.1657, 0.2052, 0.4561], ["F", "4e", 0.329, 0.6902, 0.5199], ["F", "4e", 0.4357, 0.7006, 0.2783]], "relaxed_in": "r²SCAN", "starting_structure": "a measured one from the Crystallography Open Database"}, "values": {"host_band_gap_eV": 3.92, "stable_charges": [0, -1], "further_charges_may_be_stable": true, "transition_levels": [{"charges": "0/-1", "above_valence_band_eV": 1.49, "below_conduction_band_eV": 2.43, "kind": "hole localised at the defect"}], "formation_energy_with_fermi_level_at_valence_band_top_eV": {"0": 0.88, "-1": 2.37}, "formation_energy_with_fermi_level_in_mid_gap_eV": 0.41, "growth_for_these_energies": {"favours_the_defect": "most", "chemical_potentials_from_elements_at_0_K_eV": {"Li": -5.8, "Zn": -6.0}, "in_equilibrium_with": ["F₂ gas at 1000 K and 1 bar", "solid AuF₃ from the Materials Project", "solid LiAuF₄ from the Materials Project"]}, "unpaired_electrons": {"0": 1, "-1": 0}, "capture_of_a_carrier": {"charge_before": 0, "captures": "electron", "zero_phonon_line_eV": 2.43, "relaxation_energy_eV": 0.71, "mean_phonon_energy_meV": 57, "huang_rhys_factor": 12.3, "classical_barrier_to_nonradiative_capture_eV": 1.06, "emission_peak_if_radiative_eV": 1.73, "emission_width_at_300_K_eV": 0.53}}, "ground_state": {"method": "r²SCAN", "program": "our DFT code", "energy_above_hull_meV_per_atom": 0, "magnetic_order": "none"}, "notes_on_the_results": {"notes": ["Aligned by the mean electrostatic potential, HSE06's valence-band top lies 1.06 eV below r²SCAN's, and its conduction-band bottom 0.64 eV above r²SCAN's, whose gap is 2.21 eV with the supercell's settings. These values leave out spin–orbit coupling, which narrows the ground state's gap by 0.09 eV. Unless it is said below, a deep level stays put while those edges move, so its depth changes by that edge's shift.", "At the level (0/−1) the hole is localised on and around one Au (one with 4 F neighbours). Its energy is taken from the orbital that it empties, in the distorted cell with that orbital filled, since r²SCAN would spread it out, and moves with the valence-band top from r²SCAN to HSE06. It isn't known whether the defect can turn positive, since no starting structure put a second hole into the first one's distortion.", "At a charge of −1, it has 6 F at 2.02 to 2.09 Å, where Zn had 6 F at 2.00 to 2.04 Å. At a charge of 0 the defect has the localised hole. 47% of its orbital is on one Au, with 49% in all on two F nearby. The Au's 4 bonds to F, of 1.93 to 1.96 Å, shorten by between 0.02 and 0.08 Å. Farther out, one Li at 3.49 Å moves most, by 0.28 Å outwards.", "At a charge of 0 the defect can capture an electron from the conduction-band bottom, which frees 2.43 eV. The atoms then move, by 3.5 amu^½ Å in mass-weighted distance, and give 0.71 eV to phonons, so the emission peaks at 1.73 eV. Of that relaxation, 0.23 eV is the correction for the cell's size, mostly for the ions' polarisation beyond it. The motion and its forces are only those within the cell. By the forces that set off that motion, the phonons' mean energy is 57 meV, and so the Huang–Rhys factor is 12. That makes the band 0.47 eV wide at half its height in the cold, and 0.53 eV at 300 K. The two states' parabolas cross 1.1 eV up, which is the classical barrier to capture without light. Any error in HSE06's gap passes into these energies. Stiff modes rule the phonons' mean energy, so the Huang–Rhys factor is a lower bound. The electron is taken from its band's edge, though by this method it first traps itself in this crystal, by 0.80 eV, which would lower the zero-phonon line by as much. In our tests in GaN, this method's emission peaks were 0.15 to 0.9 eV too low.", "By this method a hole also traps itself in the perfect crystal, by 0.55 eV, so no more than the rest of its depth binds it to the defect.", "F₂ is taken as no richer than at 1000 K and 1 bar, and all else is at 0 K. With the Fermi level less than 1.55 eV below the conduction-band bottom its energy is below zero, so it would form until it had pushed the Fermi level back.", "Only the nearest neighbours are listed, so longer bonds may be left out. HSE06 often makes so wide a gap too narrow, by a few tenths of an eV or, in the widest, by over 2 eV, so levels may lie further from one edge or both than is given, and one just inside the true gap may be missed. The edges' error also passes into the formation energies of charged states, and of those with a shallow or localised carrier.", "The remaining notes are on the crystal's structure and ground state.", "Learned potentials relaxed some other structures of this formula and put them higher, and DFT didn't calculate them, so one may still be lower."]}, "run_times": {"this_property": ["Our DFT code, r²SCAN single point (22 atoms, 36 k-points): 16 s on 4 vCPUs (AMD EPYC).", "Our DFT code, HSE06 single point with band energies (22 atoms, 32 k-points, bands at 1 k-point): 2.0 min on 16 vCPUs (AMD EPYC).", "Our DFT code, r²SCAN single point with band energies (22 atoms, 72 k-points, bands at 4 k-points): 27 s on 4 vCPUs (AMD EPYC).", "Our DFT code, r²SCAN DFPT Γ-point phonons, permittivity and Born charges with their ground state (22 atoms, 48 k-points, further k-points of its own for the field's response): 1.8 min on 16 vCPUs (AMD EPYC).", "pydefect, finite-size charge corrections, 15 runs: 2 to 4 s each on 4 vCPUs, summing to 45 s.", "Its runs, timed or not, include those on the perfect crystal, and any on an element, but not those behind its hull of competing phases."]}}